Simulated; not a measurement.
{"step": "AlH2(dmap)* → AlH(dmap)* + H*", "abbreviations": {"dmap": "1-dimethylamino-2-propoxide, C5H12NO"}, "face": "Cu(111)", "about": "Part of a network of reactions for the thermal atomic layer deposition of Cu on itself. The slab was cut from the crystal at rev-vdW-DF2's lattice (a = 3.608 Å), and is 6.2 Å thick, with its lowest 50% of atoms held. In rev-vdW-DF2's tests of this slab with Cl, CO and an adatom, a finer k-mesh than the energies' moved an energy of adsorption by up to 0.02 eV (1.4%), a wider cell (where the site was the same) by 0.03 eV (2.2%), and more held layers by 0.04 eV (3.0%), where the percentages are of those energies' mean size.", "method": "Plane-wave PAW DFT in our DFT code. rev-vdW-DF2 made the structures and vibrations, from starts that learned potentials proposed, and r²SCAN+rVV10, optB88-vdW and RPBE are single points on those structures. optB88-vdW is close kin to rev-vdW-DF2, so their agreement shows little, and RPBE has no dispersion, so it binds large fragments too weakly. A star marks what is adsorbed. Each fragment is alone in its cell on a clean face, where a film that grows is crowded and rough. Energies are electronic, with no zero-point energy unless they say so. The slab is Cu64, with its lowest 32 atoms held, in a cell of 0.90 nm² by 25 Å, with a dipole correction. Its k-mesh is 2×2 shifted for structures and 4×4 shifted for energies, which are extrapolated from a Gaussian smearing of 0.2 eV. Each energy had a search for lower electronic states. rev-vdW-DF2's also tested for a magnet, and the other methods have spin only where it found one. Wavenumbers are with the slab held still, so by the reduced mass the stretch of a bond to one of its atoms is too low, by up to about half where that atom is much the lighter. Reactants and products are each at their lowest found, and apart, from runs that aren't among those timed here. Free molecules and solids were relaxed in rev-vdW-DF2 too, in cells and meshes of their own, and each method has one cutoff for them and the slab. Atoms count as bonded within 1.22 times the sum of their covalent radii plus 0.1 Å, and hollows of different stacking aren't told apart.", "search": "The learned potential PET-MAD began 18 scans and 40 guesses with the bonds half made, and refined the lowest, which it also tried at 24 other places. Another learned potential climbed from 32 copies of the lowest tops. DFT tried 4 of the lowest paths, and a lower one may exist. Moves between sites and conformers are taken to be faster than the step. One calculator jumped between all these structures, which is the likely cause of any warning on its trajectory's energy.", "known_errors": ["Against 15 barriers of small molecules on Ru, Rh, Ir and NiAl, derived from measurements (three are those of functionals that match molecular beams, one of them RPBE), the mean absolute error was 0.41 eV (46% of the mean size) in rev-vdW-DF2, 0.50 (55%) in r²SCAN+rVV10, 0.35 (39%) in optB88-vdW and 0.16 (18%) in RPBE. On average rev-vdW-DF2 put the 7 from the gas 0.56 eV (77%) too low, the 5 splittings on the surface 0.29 eV (31%) too low and the 3 recombinations 0.28 eV (22%) too high. In rev-vdW-DF2, 29 differences between them of over 0.2 eV (0.87 on average) were 58% off, and 86% had the right sign. So rev-vdW-DF2 missed our pass mark (0.2 eV and 25%, with differences under 50% off and 85% right in sign). RPBE met it. Trends between faces are barely tested. No measured case had a halogen, a precursor or a large ligand, or was on Mo or a silicide.", "In all 26 whole reactions that were checked against tabulated enthalpies (of metal halides, carbonyls and RuO₄), all four methods put the way from the gaseous precursor to the film too far uphill, by a mean 1.6 to 1.9 eV a molecule (47% to 57% of the mean size). Their spread doesn't show this error, and how it's shared among the steps is unknown.", "A random 162 steps were searched again on PET-MAD alone, about three times as hard and from another seed. In rev-vdW-DF2 its top was over 0.1 eV lower (about 14% of a typical barrier) in 24, and that much higher in 11. Only 10 of the lower ones were converged saddles that lead to the products, and those were at most 0.5 eV lower.", "As a test of the program alone, VASP made r²SCAN+rVV10 single points on the same structures for 1099 steps of smaller fragments without spin. Its barriers differed from our DFT code's by a mean 0.004 eV (0.6% of their mean size), and by at most 0.03."], "outcome": "The top is a saddle that was converged on DFT's forces, with a negative curvature along its mode. DFT relaxations from its two sides gave the structures before and after it. Those could stop at 0.05 eV/Å, so either may be a shelf and no true minimum.", "top_above_the_reactants_eV": {"rev-vdW-DF2": 0.02, "r²SCAN+rVV10": 0.0, "optB88-vdW": 0.04, "RPBE": 0.05, "range": "0.05 eV, of values near zero (0.04 eV without RPBE)"}, "top_above_the_free_molecule_eV": {"rev-vdW-DF2": -1.62, "r²SCAN+rVV10": -2.12, "optB88-vdW": -1.58, "RPBE": -0.52, "range": "1.60 eV, 110% of their mean size (0.54 eV without RPBE)", "signs": "agree"}, "reaction_energy_eV": {"rev-vdW-DF2": -0.23, "r²SCAN+rVV10": -0.27, "optB88-vdW": -0.21, "RPBE": -0.23, "range": "0.06 eV, 26% of their mean size (0.06 eV without RPBE)", "signs": "agree"}, "rates": {"about": "By transition-state theory, at kT/h over the highest in free energy of the top and the two sides, with no tunnelling, diffusion or count of equivalent paths. Where two fragments meet, a constant is per site, and is to be multiplied by both coverages. The adsorbate's atoms vibrate harmonically on a rigid slab, with imaginary modes and those under 50 cm⁻¹ raised to that, which understates the entropy of what is loosely bound.", "°C": [200, 300, 400], "forward": "In every method its free energy only falls, so it's at the theory's ceiling of kT/h, about 1e13 per s.", "backward": {"rev-vdW-DF2_zero_point_change_to_the_top_eV": -0.05, "rev-vdW-DF2_prefactor_over_the_top_at_300_°C_per_s": "1.3e+13", "log10_rate_constant_per_s": {"rev-vdW-DF2": [10.4, 11.0, 11.4], "r²SCAN+rVV10": [10.1, 10.7, 11.1], "optB88-vdW": [10.7, 11.2, 11.5], "RPBE": [10.4, 11.0, 11.4], "range": [0.6, 0.5, 0.4], "range_without_RPBE": [0.6, 0.5, 0.4]}}, "from_the_gas": {"about": "Of an ideal gas that is trapped at every collision, and then either leaves or takes this step, on 15 sites a nm².", "collisions_per_site_and_s_at_10_Pa": [7100.0, 6400.0, 5900.0], "log10_chance_per_collision": {"rev-vdW-DF2": [0.0, 0.0, 0.0], "r²SCAN+rVV10": [0.0, 0.0, 0.0], "optB88-vdW": [0.0, 0.0, 0.0], "RPBE": [-0.1, -0.3, -0.7], "range": [0.1, 0.3, 0.7], "range_without_RPBE": [0.0, 0.0, 0.0]}}}, "in_rev-vdW-DF2": {"apart": {"AlH2(dmap)*": "Al to 3 Cu; H to 1 Cu (×2)", "AlH(dmap)*": "Al to 3 Cu; H to 1 Cu", "H*": "H to 3 Cu"}, "along_the_path": {"before": {"eV_against_the_top_on_the_structures_mesh": -0.05, "parting_Al1–H21_Å": 1.78, "bonded": "Al to 3 Cu; H to 1 Cu (×2)"}, "top": {"eV_against_the_top_on_the_structures_mesh": 0.0, "parting_Al1–H21_Å": 2.07, "bonded": "Al to 3 Cu; H to 1 Cu (×2)"}, "after": {"eV_against_the_top_on_the_structures_mesh": -0.14, "parting_Al1–H21_Å": 2.89, "bonded": "Al to 3 Cu; H to 3 Cu; H to 1 Cu"}}, "at_the_top": {"bonds_to_the_slab_Å": {"Al1–Cu(s)": [2.38, 2.46, 2.78], "H21–Cu(s)": [1.59], "H22–Cu(s)": [1.63]}, "own_bonds_Å": {"C2–C6": 1.52, "Al1–O8": 1.75, "C6–O8": 1.41, "C6–C9": 1.54, "Al1–N12": 2.08, "C9–N12": 1.5, "N12–C13": 1.48, "N12–C17": 1.49, "Al1–H22": 1.79}, "bader_charge_e": 0.44, "bader_charges_e": {"Al1": 2.2, "C2": 0.03, "C6": 0.56, "O8": -1.32, "C9": 0.27, "N12": -1.12, "C13": 0.28, "C17": 0.28}, "work_function_eV": {"clean": 5.02, "with_it": 3.31}, "d_band_centre_of_the_bonded_atoms_when_clean_eV": -2.44, "largest_move_of_a_slab_atom_Å": 0.13, "wavenumbers_cm-1": "394i 26 40 46 69 84 120 148 172 235 243 256 268 286 289 302 346 393 429 438 478 486 538 702 815 851 909 935 974 997 1035 1063 1081 1087 1117 1162 1169 1222 1255 1292 1315 1333 1344 1352 1389 1411 1423 1427 1429 1440 1445 1448 1450 1474 2831 2908 2916 2920 2937 2976 2977 2996 3006 3025 3030 3042", "structure_Å": "Al1 0.00 0.00 2.03; C2 -1.38 -1.18 5.53; H3 -2.46 -1.31 5.41; H4 -1.17 -0.92 6.58; H5 -0.89 -2.14 5.29; C6 -0.89 -0.10 4.58; H7 -1.42 0.85 4.83; O8 -1.18 -0.45 3.24; C9 0.62 0.12 4.70; H10 0.91 0.62 5.64; H11 1.12 -0.87 4.66; N12 1.12 0.90 3.53; C13 2.59 0.78 3.41; H14 2.86 -0.28 3.25; H15 3.08 1.15 4.32; H16 2.94 1.36 2.54; C17 0.77 2.34 3.67; H18 1.24 2.76 4.58; H19 -0.32 2.46 3.73; H20 1.13 2.89 2.79; H21 -0.85 1.74 1.32; H22 1.18 -1.31 1.74; Cu(s) -0.22 1.17 -0.03; Cu(s) 1.09 -1.12 0.12; Cu(s) -1.50 -1.11 -0.03"}}, "notes": ["No barrier was sought between the gas and its adsorbed state."], "run_times": ["a search for a fragment's poses with the learned potential PET-MAD (86 atoms): 720 s on 16 vCPUs (AMD EPYC).", "a search for a step's saddles with the learned potential PET-MAD (86 atoms): 913 s on 16 vCPUs (AMD EPYC).", "rev-vdW-DF2 search for a saddle and its ends in our DFT code, with the learned potential PET-MAD choosing the steps, 2 runs (86 atoms): 295 to 844 s each on 16 vCPUs (AMD EPYC, Intel Xeon).", "rev-vdW-DF2 relaxation of a slab in our DFT code (64 atoms): 33 s on 16 vCPUs (AMD EPYC).", "rev-vdW-DF2 single point on a slab in our DFT code, with a search for lower electronic states, 3 runs (64 to 86 atoms): 22 to 676 s each on 16 vCPUs (AMD EPYC, Intel Xeon).", "r²SCAN+rVV10 single point on a slab in our DFT code, with a search for lower electronic states, 2 runs (64 to 86 atoms): 210 to 359 s each on 16 vCPUs (AMD EPYC, Intel Xeon).", "optB88-vdW single point on a slab in our DFT code, with a search for lower electronic states, 2 runs (64 to 86 atoms): 73 to 92 s each on 16 vCPUs (AMD EPYC, Intel Xeon).", "RPBE single point on a slab in our DFT code, with a search for lower electronic states, 2 runs (64 to 86 atoms): 50 to 130 s each on 16 vCPUs (AMD EPYC, Intel Xeon).", "searches for saddles and their ends with a learned potential, and not DFT (86 atoms): 25 s on one shared H100.", "rev-vdW-DF2 force constants of an adsorbate by finite differences in our DFT code, 4 runs (86 atoms): 442 to 1,615 s each on 16 vCPUs (AMD EPYC, Intel Xeon)."]}